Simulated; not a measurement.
{"formula": "Y6SnSe3S2", "space_group": "C2/m", "property": "Bader charges", "method": {"name": "r²SCAN, with Bader's analysis of the density", "program": "our DFT code", "known_error": "In our tests on over 100 crystals, our DFT code's and VASP's mean charges of an element differed by 0.01 e in the median, and by about 0.3 e at most, in perchlorates, where our DFT code's match a calculation with all the electrons."}, "notes": ["A Bader charge is not an oxidation state: in a salt it's usually smaller, and in an alloy it also counts how the atoms share the space.", "Our own script averages the atoms' charges, and gives any maximum of the density on a bond between two like atoms of a non-metal or metalloid to those atoms.", "Electrons between the atoms, as in an electride, count as an atom's unless the density has a maximum there.", "The values leave out spin–orbit coupling."], "structure": {"cell": {"a": 17.868, "b": 4.07, "c": 8.208, "beta": 103.81}, "sites": [["Y", "4i", 0.1698, 0, 0.1039], ["Y", "4i", 0.1735, 0, 0.5725], ["Y", "4i", 0.4941, 0, 0.741], ["Sn", "2a", 0, 0, 0], ["Se", "2c", 0, 0, 0.5], ["Se", "4i", 0.3348, 0, 0.1683], ["S", "4i", 0.3321, 0, 0.6625]], "relaxed_in": "r²SCAN", "starting_structure": "a calculated one from the Alexandria database"}, "values": {"mean_charges_e": {"Y": 1.71, "Sn": -1.98, "Se": -1.56, "S": -1.78}, "mean_basin_volumes_Å3": {"Y": 16.2, "Sn": 38.0, "Se": 32.5, "S": 28.5}}, "ground_state": {"method": "r²SCAN", "program": "our DFT code", "energy_above_hull_meV_per_atom": 44, "magnetic_order": "none"}, "run_times": {"this_property": ["Our DFT code, r²SCAN single point with Bader charges (12 atoms, 288 k-points): 17 s on 16 vCPUs (AMD EPYC)."]}}